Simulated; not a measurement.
{"formula": "Sr(NH2)2", "space_group": "P2_1/c", "property": "electric field gradients and quadrupole couplings", "method": {"name": "r²SCAN", "program": "dft", "known_error": "In our tests on 74 crystals, 83 quadrupole couplings of various elements lay typically 10% from the measured ones, and within 25% four times in five, though small ones can be far off."}, "notes": ["The gradients are for atoms at rest. Vzz is the tensor's principal value of largest size. A coupling is the size of eQVzz/h, for the isotope's tabulated quadrupole moment Q (Stone, IAEA, INDC(NDS)-0833, 2021). A site's number counts its element's sites in the structure's order.", "Our tests had no ²H, and no ¹⁴N in a molecule. Where water or a CH₃, NH₃ or NH₄ group turns, a measured coupling is an average, and can be far smaller.", "The remaining notes are on the crystal's structure and ground state.", "The gap in r²SCAN is typically 20 to 30% too narrow, by our tests."], "caution": "Some of these results are doubtful; see the notes after them.", "structure": {"cell": {"a": 6.734, "b": 7.682, "c": 6.644, "beta": 109.59}, "sites": [["Sr", "4e", 0.2498, 0.1218, 0.0013], ["N", "4e", 0.0077, 0.646, 0.2798], ["N", "4e", 0.4738, 0.1137, 0.7482], ["H", "4e", 0.0417, 0.5998, 0.1508], ["H", "4e", 0.1232, 0.737, 0.342], ["H", "4e", 0.3971, 0.6771, 0.7642], ["H", "4e", 0.4324, 0.0309, 0.6201]], "relaxed_in": "r²SCAN", "starting_structure": "a calculated one from the Materials Project"}, "values": {"sites": {"Sr": {"Vzz_1e21_V_per_m2": -3.47, "asymmetry": 0.09, "isotope": "87Sr", "quadrupole_coupling_size_MHz": 25.6, "highest_NQR_line_MHz": 4.26}, "N1": {"Vzz_1e21_V_per_m2": -7.75, "asymmetry": 0.79, "Vzz_axis": "at 90° to the line to its nearest atom, an H", "isotope": "14N", "quadrupole_coupling_size_MHz": 3.83, "highest_NQR_line_MHz": 3.63}, "N2": {"Vzz_1e21_V_per_m2": -7.62, "asymmetry": 0.81, "Vzz_axis": "at 90° to the line to its nearest atom, an H", "isotope": "14N", "quadrupole_coupling_size_MHz": 3.77, "highest_NQR_line_MHz": 3.59}, "H1": {"Vzz_1e21_V_per_m2": 3.79, "asymmetry": 0.09, "isotope": "2H", "quadrupole_coupling_size_MHz": 0.262, "highest_NQR_line_MHz": 0.202}, "H2": {"Vzz_1e21_V_per_m2": 3.77, "asymmetry": 0.11, "isotope": "2H", "quadrupole_coupling_size_MHz": 0.261, "highest_NQR_line_MHz": 0.203}, "H3": {"Vzz_1e21_V_per_m2": 3.77, "asymmetry": 0.08, "isotope": "2H", "quadrupole_coupling_size_MHz": 0.26, "highest_NQR_line_MHz": 0.201}, "H4": {"Vzz_1e21_V_per_m2": 3.76, "asymmetry": 0.11, "isotope": "2H", "quadrupole_coupling_size_MHz": 0.26, "highest_NQR_line_MHz": 0.202}}}, "ground_state": {"method": "r²SCAN", "program": "dft", "energy_above_hull_meV_per_atom": 0, "magnetic_order": "none"}, "notes_on_the_results": {"notes": ["By Löwdin's projections, N1's p orbital along the axis of Vzz holds 1.73 electrons, and the two across it 1.35 each on average; N2's p orbital along the axis of Vzz holds 1.73 electrons, and the two across it 1.35 each on average. These counts move charge from anions to cations, so they compare only between sites with like neighbours, and to about 0.03 electron. In our tests such counts followed large changes of a gradient, but not always those of about 10%.", "Where the asymmetry is near 1, Vzz's sign and axis say little."]}, "run_times": {"this_property": ["r²SCAN single point with electric field gradients (28 atoms, 120 k-points): 9 s on 16 vCPUs (AMD EPYC).", "r²SCAN single point (28 atoms, 120 k-points): 11 s on 16 vCPUs (AMD EPYC).", "Together these used 5.3 vCPU-minutes."]}}